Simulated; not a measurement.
{"formula": "Hf2Ti4Sn3C3", "space_group": "C2/c", "property": "Bader charges", "method": {"name": "r²SCAN, with Bader's analysis of the density", "program": "our DFT code", "known_error": "In our tests on over 100 crystals, our DFT code's and VASP's mean charges of an element differed by 0.01 e in the median, and by about 0.3 e at most, in perchlorates, where our DFT code's match a calculation with all the electrons."}, "notes": ["A Bader charge is not an oxidation state: in a salt it's usually smaller, and in an alloy it also counts how the atoms share the space.", "Our own script averages the atoms' charges, and gives any maximum of the density on a bond between two like atoms of a non-metal or metalloid to those atoms.", "Electrons between the atoms, as in an electride, count as an atom's unless the density has a maximum there.", "The values leave out spin–orbit coupling."], "values": {"mean_charges_e": {"Hf": 1.67, "Ti": 1.49, "Sn": -0.92, "C": -2.17}, "mean_basin_volumes_Å3": {"Hf": 13.4, "Ti": 10.0, "Sn": 26.5, "C": 14.1}}, "structure": {"cell": {"a": 9.686, "b": 5.588, "c": 14.318, "beta": 103.08}, "sites": [["Hf", "8f", 0.0537, 0.0832, 0.9125], ["Ti", "8f", 0.1101, 0.4165, 0.0795], ["Ti", "8f", 0.2234, 0.4168, 0.4205], ["Sn", "4e", 0, 0.5629, 0.25], ["Sn", "8f", 0.1769, 0.0932, 0.2503], ["C", "4c", 0.25, 0.25, 0], ["C", "8f", 0.0849, 0.2546, 0.5]], "relaxed_in": "r²SCAN", "starting_structure": "a calculated one from the Open Quantum Materials Database"}, "ground_state": {"method": "r²SCAN", "program": "our DFT code", "energy_above_hull_meV_per_atom": 13, "magnetic_order": "none"}, "run_times": {"this_property": ["Our DFT code, r²SCAN single point with Bader charges (24 atoms, 243 k-points): 70 s on 16 vCPUs (Intel Xeon)."]}}